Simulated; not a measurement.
{"formula": "P", "space_group": "P2/m", "property": "spin–orbit splittings at the band edges", "method": {"name": "r²SCAN with spin–orbit coupling", "program": "dft", "known_error": "In our tests on 11 semiconductors with no atom heavier than tellurium, r²SCAN's split-off energies were typically 5% under the measured ones (in Carrier and Wei, arXiv:cond-mat/0403409), while its gaps are usually too narrow, and its spin splittings have had only one test against measurement (Sakano et al., arXiv:1205.3005)."}, "notes": ["The bands, and so the gap, were made self-consistent with spin–orbit coupling, with no atom moved.", "The crystal has an inversion, which with time reversal keeps every level twofold, so no band's spins are split.", "Coordinates of k are in the reciprocal axes of the conventional cell."], "caution": "The crystal's structure or ground state is in some doubt; see the notes after the results.", "structure": {"cell": {"a": 4.509, "b": 3.294, "c": 5.604, "beta": 103.94}, "sites": [["P", "2m", 0.0298, 0, 0.306], ["P", "2n", 0.3572, 0.5, 0.3055]], "relaxed_in": "r²SCAN+rVV10", "starting_structure": "a calculated one from the Alexandria database"}, "values": {"r²SCAN_gap_without_the_coupling_eV": 0.13, "r²SCAN_gap_with_the_coupling_eV": 0.13, "valence_top_at": "near k = (0.08, 0, −0.21)", "conduction_bottom_at": "zone-boundary point k = (0, 0, 0.5)", "valence_spin_splitting_meV": 0, "valence_spin_splitting_coefficient_α_eV_Å": 0, "conduction_spin_splitting_meV": 0, "conduction_spin_splitting_coefficient_α_eV_Å": 0}, "measured": ["Measured on P (orthorhombic black phosphorus (A17), Cmce): band gap 0.35 eV.", "Measured on P (orthorhombic layered black phosphorus, Cmce): band gap 0.3 eV (electrical measurements)."], "ground_state": {"method": "r²SCAN+rVV10", "program": "dft", "energy_above_hull_meV_per_atom": 14, "magnetic_order": "none"}, "notes_on_the_results": {"notes": ["Without the coupling, neither edge is a threefold level that lies clear of the other bands, so no split-off energy is given.", "The remaining notes are on the crystal's structure and ground state.", "The crystal lies 14 meV per atom above another structure of this formula, in space group P2/c.", "In r²SCAN+rVV10, a gap as narrow as this crystal's is often half the real one, or less."]}, "run_times": {"this_property": ["r²SCAN single point, 2 runs (4 atoms): 6 s (120 k-points) and 7 s (480 k-points) on 4 vCPUs (AMD EPYC).", "r²SCAN single point with band energies, 3 runs (4 atoms, 280 k-points): from 6 s (bands at 26 k-points) to 10 s (bands at 397 k-points) on 4 vCPUs (AMD EPYC), summing to 22 s.", "r²SCAN+SOC single point with band energies (4 atoms, 168 k-points, with a search for the band edges over many further k-points): 6 s on 16 vCPUs (AMD EPYC).", "Together these used 3.9 vCPU-minutes."]}}